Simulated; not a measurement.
{"material": "amorphous B₇₈H₁₂Si₁₀ at 2.146 g/cm³", "nominal_atomic_percent": {"B": 78.0, "H": 12.0, "Si": 10.0}, "how_its_cells_were_made": "Learned potentials (NEPs) cooled 6 melts of about 109 atoms (starting temperature 2100 to 2300 K) at 4.7 to 21 K/ps, at the stated density. Of several coolings of each, the amorphous one of lowest energy was annealed by the learned potential PET-MAD. The amorphous ones were 6 from NEP89. VASP, in r²SCAN+rVV10 without spin, then relaxed each glass's atoms at 0 K. Springs hindered gas molecules from forming while it was hot. The density is an input. So fast a quench leaves far more dangling bonds than a real film has, and the composition may really crystallise or unmix.", "cells": 6, "density": {"method": "It's an input.", "g_per_cm3": 2.15}, "pressure": {"method": "The static pressure at that density, in r²SCAN+rVV10 by our DFT code.", "known_error": "It was within 1.5 GPa of VASP's in 19 films. It depends on the quench, and isn't a prediction of a deposited film's stress.", "gpa": -0.5}, "thermal_conductivity": {"method": "Calculated by the harmonic theory of Allen and Feldman, in r²SCAN+rVV10 without spin, by our plane-wave PAW DFT code. That relaxed each cell's atoms again at its volume, to 0.003 eV/Å, and found its force constants by perturbation theory, at 500 eV and the k-point (¼, ¼, ¼). They were interpolated to 4×4×4 wavevectors. The long-ranged forces of the Born charges are left out in every cell, where the filled and empty levels at that k-point, which may be a defect's, lie within 0.5 eV, and the levels there are smeared by 0.05 eV. A mode's diffusivity sums its couplings to the others by the heat flux, and we gave that sum's delta function a Gaussian's standard deviation of 1.9 to 2 meV, which is four spacings of the lower half of the modes. The modes have Bose–Einstein statistics, and the structure is frozen at every temperature. Anharmonicity, the long free paths of sound waves, any electrons' heat and a film's interfaces are left out.", "known_error": "It failed its check, and can read far too low. For 17 films of silicon nitride, silicon and carbon at room temperature, it gave a median 0.7 of the measured value, and 0.4 to 1.0 for eight in ten. It told them apart no better than one constant does. Hydrogenated silicon came out at a third of the measured value, and a bulk diamond-like carbon at under a tenth. Three carbon films read 0.8 to 1.5 at room temperature, and 0.4 to 0.9 at 100 K.", "numerical_tests": "In tests on ten networks' cells, more k-points moved the value at 300 K by 1% or less, and the Born charges' forces by up to 3%. Twice the atoms raised silicon's by 11%. VASP's force constants, with our own sum, agreed within about 1% in one cell.", "cautions": ["Some of these results are doubtful; see the notes after them."], "at_300_k_w_per_m_k": 0.973, "its_standard_error_over_the_cells": 0.02, "by_cell_at_300_k_w_per_m_k": {"1": 1.02, "2": 0.911, "3": 0.94, "4": 1.01, "5": 0.97, "6": 0.993}, "thermal_diffusivity_at_300_k_mm2_per_s": 0.415, "by_temperature_w_per_m_k": {"100 K": 0.376, "150 K": 0.591, "200 K": 0.757, "250 K": 0.881, "300 K": 0.973, "400 K": 1.09, "500 K": 1.17, "600 K": 1.21}, "notes_on_the_results": {"cautions": ["In every cell, halving or doubling the Gaussian changes the value at 100 K by 17 to 23%."]}}, "minimum_thermal_conductivity": {"method": "Cahill and Pohl's formula, for comparison, with the speeds of sound from Voigt's averages of VASP's r²SCAN+rVV10 elastic constants. For those a learned potential proposed how the ions follow a strain.", "known_error": "For 17 films, the value at 300 K was a median 0.75 of the measured one, and 0.55 to 1.5 for eight in ten. It told them apart no better than one constant does.", "longitudinal_and_transverse_speeds_km_per_s": [10.5, 6.39], "at_300_k_w_per_m_k": 1.8, "at_high_temperature_w_per_m_k": 3.0}, "thermodynamics": {"method": "Our harmonic sums over the same r²SCAN+rVV10 modes of our DFT code, at constant volume.", "known_error": "They weren't checked against measurements. They leave out anharmonicity, expansion, the glass transition and the configurational entropy.", "heat_capacity_j_per_g_k": {"100 K": 0.205, "150 K": 0.427, "200 K": 0.667, "250 K": 0.894, "300 K": 1.09, "400 K": 1.39, "500 K": 1.59, "600 K": 1.73}, "vibrational_entropy_at_300_k_j_per_k_and_mole_of_atoms": 8.22, "zero_point_energy_mev_per_atom": 130.0}, "vibrations": {"method": "Our sums over the same harmonic r²SCAN+rVV10 modes and Allen–Feldman diffusivities of our DFT code, with the cells pooled. A participation ratio is 1 where all atoms share a mode's energy equally.", "known_error": "They weren't checked against measurements. In four cells of various glasses, VASP's wavenumbers agreed within about 5 cm⁻¹ (root mean square). So small a cell describes the lowest band poorly, and overstates a localised mode's participation ratio.", "columns": ["per cent of the modes", "their mean diffusivity in mm²/s", "per cent of the conductivity at 300 K", "their mean participation ratio at Γ"], "by_wavenumber_per_cm": {"0 to 200": [5.3, 1.231, 30.3, 0.2], "200 to 400": [17.8, 0.574, 41.7, 0.34], "400 to 600": [21.1, 0.267, 17.5, 0.39], "600 to 800": [23.5, 0.164, 8.0, 0.36], "800 to 1000": [21.9, 0.086, 2.5, 0.23], "1000 to 1200": [6.2, 0.025, 0.1, 0.08], "1200 to 1400": [0.3, 0.0, 0.0, 0.02], "1400 to 1600": [0.1, 0.0, 0.0, 0.01], "1800 to 2000": [0.2, 0.0, 0.0, 0.01], "2000 to 2200": [0.4, 0.0, 0.0, 0.01], "2200 to 2400": [0.6, 0.0, 0.0, 0.01], "2400 to 2600": [1.6, 0.001, 0.0, 0.01], "2600 to 2800": [1.2, 0.002, 0.0, 0.01]}}, "run_times": ["r²SCAN+rVV10 relaxation, perturbation theory and Allen–Feldman sums in our DFT code, 6 runs (109 atoms): 312 to 376 s each on 16 vCPUs (AMD EPYC)."]}